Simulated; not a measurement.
{"formula": "BaFeAgP", "space_group": "P4/nmm", "property": "magnetic ground state among collinear orders", "method": {"name": "r²SCAN", "program": "dft", "known_error": "On metals of V to Ni other than oxides and halides in our tests, it told rightly whether a magnet has a net moment or is an antiferromagnet in 82 of 96, made strong magnets' net moments 14% too large on average, and gave moments to 13 of 22 that have no magnetic order. Its competing phases and elements may have used any of our builds. Put on one zero, their energies agreed within 0.13 meV per atom in nine of ten, but about one magnetic run in fifty ended in another state."}, "notes": ["The moments are spins alone, and a site's is that within a sphere whose radius is about 0.4 of its atom's shortest bond.", "r²SCAN puts the magnetic metals Cr, Fe and Co too low in energy beside many of their compounds, so one that has been made can seem unstable, most of all where that element is among its competing phases.", "Plain r²SCAN's moments in the antiferromagnetic metals that we tested were about right where the measured ones are large, but 1 to 2 μB too high where those are about 2 μB or less. Plain r²SCAN also gives moments, small or large, to many metals that have no magnetic order.", "In square sheets of Fe in tetrahedra, r²SCAN gives moments that are too large, and often a gap. Real crystals with such sheets are mostly metals, with smaller moments or, as in FeSe and LiFeAs, no magnetic order."], "caution": "Some of these results are doubtful; see the notes after them.", "structure": {"origin_choice": 2, "cell": {"a": 3.916, "c": 11.804}, "sites": [["Ba", "2c", 0.25, 0.25, 0.2526], ["Fe", "2a", 0.75, 0.25, 0], ["Ag", "2b", 0.75, 0.25, 0.5], ["P", "2c", 0.25, 0.25, 0.8945]], "relaxed_in": "r²SCAN", "starting_structure": "a calculated one from the Alexandria database"}, "values": {"magnetic_order": "antiferromagnetic", "kind_of_order_is_decided_in_this_method": true, "net_moment_μB_per_formula_unit": 0.0, "site_moments_μB": {"Fe": [2.52, -2.52]}, "list_of_orders": [{"order": "spins opposed in half of the Fe–Fe pairs at 2.77 Å, all at 3.92 Å and none at 11.80 Å", "energy_meV_per_magnetic_atom": -241}, {"order": "the ground state's order (spins opposed in half of the Fe–Fe pairs at 2.77 Å, all at 3.92 Å and all at 11.80 Å)", "energy_meV_per_magnetic_atom": -241}, {"order": "spins opposed in half of the Fe–Fe pairs at 2.77 Å, half at 3.92 Å and none at 11.80 Å", "energy_meV_per_magnetic_atom": -120}, {"order": "spins opposed in all of the Fe–Fe pairs at 2.77 Å, none at 3.92 Å and none at 11.80 Å", "energy_meV_per_magnetic_atom": -89}, {"order": "parallel spins", "energy_meV_per_magnetic_atom": 0}]}, "ground_state": {"method": "r²SCAN", "program": "dft", "energy_above_hull_meV_per_atom": 103}, "notes_on_the_results": {"notes": ["By their coarse meshes of k-points, the list's energies can be several meV off.", "Spins are opposed in half of the Fe–Fe pairs at 2.77 Å and in all at 3.92 Å. The spins form alternating (111) layers, 2.7 Å apart.", "This is the lowest state found from 23 collinear starts. The list's distances and energies, per Fe, are from rougher runs with fewer k-points, on one structure close to the final one. With the two compared states relaxed and with the full k-points, this state lies 187 meV per Fe below parallel spins. The order that is lowest in the list ends 0.6 meV per Fe above this one. The list leaves out further states, from +1.8 up.", "In its magnetic order, a distortion strains the crystal by up to 0.9%, which is averaged out in the structure that is given."]}}